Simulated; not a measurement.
{"formula": "Bi2TeSe2", "space_group": "R-3m", "property": "core-level binding energy in X-ray photoemission", "of": {"line": "Bi 4f7/2"}, "method": {"name": "HSE06 without the valence electrons' spin–orbit coupling, with a core electron taken out of one atom in a supercell of 45 atoms, and the valence electrons relaxed (ΔSCF)", "program": "dft", "known_error": "In our tests without moments, this calculation in HSE06 put 15 measured lines of elements past Ti too low by 0.4 to 2.8 eV, so only differences between one element's crystals should be set against measurements."}, "notes": ["The hole leaves the supercell charged. The DFT code adds 0.10 eV for its periodic images, with the electrons' permittivity of 13.1 to 21.6 that it gives in r²SCAN.", "Counted from the valence band's top, an energy tells as much of that top as of the atom's charge, and a spectrum that is counted from the Fermi level would lie higher.", "If the valence band's top is mainly of the p states of Te, spin–orbit coupling would raise it, and the energy with it, by tenths of an eV.", "The energies are the calculation's own, with no measured line to set their scale. In the supercell, the DFT code's search for a lower state of the electrons was off. Satellites, vibrations and surfaces are left out.", "The remaining notes are on the crystal's structure and ground state.", "The ground state's two gaps alone don't show whether spin–orbit coupling has inverted the bands.", "Without spin–orbit coupling, the gap in r²SCAN+rVV10 of a compound of Pb, Bi or Po can be far wider than the real one, as it is in PbTe and Bi₂Te₃.", "With spin–orbit coupling a gap in r²SCAN+rVV10 is usually too narrow, unless the bands are inverted, so it needn't be nearer the real one than the gap without."], "caution": "The crystal's structure or ground state is in some doubt; see the notes after the results.", "structure": {"cell": {"a": 4.236, "c": 29.873}, "sites": [["Bi", "6c", 0, 0, 0.4043], ["Te", "3a", 0, 0, 0], ["Se", "6c", 0, 0, 0.2122]], "relaxed_in": "r²SCAN+rVV10", "starting_structure": "a calculated one from the Materials Project"}, "values": {"binding_energy_from_the_valence_band_top_eV": 156.08, "counted_from": "the valence band's top"}, "ground_state": {"method": "r²SCAN+rVV10", "program": "dft", "energy_above_hull_meV_per_atom": 41, "magnetic_order": "none"}, "notes_on_the_results": {"notes": ["The same calculation in plain r²SCAN gives 157.47 eV. Part of that difference is the core's own, and alike in all of the element's crystals.", "The remaining notes are on the crystal's structure and ground state.", "Another structure of this formula, one from the Materials Project in space group R3m, lies 40 meV per atom below the crystal."]}, "run_times": {"this_property": ["HSE06 single point (5 atoms, 54 k-points): 13 s on 16 vCPUs (AMD EPYC).", "r²SCAN DFPT permittivity and Born charges with their ground state (5 atoms, 338 k-points, 1,352-point k-mesh for the density and further k-points of its own for the field's response): 37 s on 16 vCPUs (AMD EPYC).", "pydefect, image-charge correction: 2 s on 4 vCPUs (AMD EPYC).", "HSE06 ΔSCF core-level binding energy from a ground state and a spin-polarised core-hole run (45 atoms, 6 k-points): 42 min on 32 vCPUs (Intel Xeon).", "r²SCAN+rVV10 single point (5 atoms, 54 k-points): 5 s on 4 vCPUs (AMD EPYC).", "r²SCAN single point (5 atoms, 54 k-points): 5 s on 4 vCPUs (AMD EPYC).", "r²SCAN ΔSCF core-level binding energy from a ground state and a spin-polarised core-hole run (45 atoms, 6 k-points): 2.1 min on 16 vCPUs (AMD EPYC).", "Together these used 23 vCPU-hours."]}}